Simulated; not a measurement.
{"formula": "Sr2NiRhGe2", "space_group": "Ibam", "property": "orbital make-up of the electronic states", "method": {"name": "r²SCAN+rVV10, with Löwdin's projections of the states", "program": "our DFT code", "known_error": "In our tests on 61 crystals, our DFT code and VASP agreed within 0.05 eV on a centre and 1 point on a share nine times in ten, but another choice of orbitals often changes a share by 10 to 60% of itself, and typically moves a centre by 0.1 eV, or by 0.3 for an early metal's d and 0.7 for a metal's p."}, "notes": ["Our DFT code projects the states on free atoms' orbitals, made orthogonal by Löwdin's method, and our own script averages over energy, so counts and shares are approximate.", "A shell's centre is the mean energy of the middle 80% of its filled states, over all its element's atoms, and its marks are the means around their 10% and 90% points. Its count includes its share of the bonds, so a formally empty shell has one too.", "Energies are from the Fermi level, and states are counted down to −12 eV, or −17 for Ge 4s and Ge 4p. A shell may have gaps between its marks, so its centre is a mean and needn't be a level. Weight in a distant band can pull a mark far out, and the centre too.", "Densities of states are of both spins, and are converged to about 5%, except beside narrow peaks and in dips. Those at the Fermi level are averaged over about 0.1 eV, so beside a steep edge they take in its tail.", "The rest of the states lies in shells that aren't named, such as most elements' outer s, or in no orbital, as between the atoms. Most metals' empty p shells aren't projected on, so their neighbours' counts and shares take in part of that weight.", "The empty d shell of Sr is projected on for the shares, and not for the counts.", "The d shell of Sr is wide enough to take in part of the neighbours' states, so its weight at the Fermi level can be too high."], "values": {"filled_shells": {"Ni 3d": {"electrons_per_atom": 8.9, "centre_eV": -2.15, "lower_mark_eV": -3.5, "upper_mark_eV": -1.1}, "Rh 4d": {"electrons_per_atom": 8.4, "centre_eV": -3.0, "lower_mark_eV": -4.9, "upper_mark_eV": -1.4}, "Ge 4s": {"electrons_per_atom": 1.6, "centre_eV": -8.82, "lower_mark_eV": -10.0, "upper_mark_eV": -3.7}, "Ge 4p": {"electrons_per_atom": 3.3, "centre_eV": -2.95, "lower_mark_eV": -4.8, "upper_mark_eV": -0.6}}, "states_at_the_fermi_level_per_eV_per_atom": 0.47, "mean_states_per_eV_per_atom_in_ranges_from_the_fermi_level": {"−1.5 to 0 eV": 0.56, "−0.3 to 0 eV": 0.56, "0 to 0.3 eV": 0.47, "0 to 1.5 eV": 0.64}, "shares_at_the_fermi_level_percent": {"Sr 4d": 31, "Ge 4p": 24, "Ni 3d": 20, "Rh 4d": 11, "Ge 4s": 3, "the rest": 11}, "states_at_the_fermi_level_per_eV_per_atom_of_its_element": {"Sr 4d": 0.43, "Ni 3d": 0.56, "Rh 4d": 0.31, "Ge 4s": 0.04, "Ge 4p": 0.33}}, "structure": {"cell": {"a": 5.652, "b": 17.625, "c": 5.815}, "sites": [["Sr", "8j", 0.2477, 0.3472, 0], ["Ni", "4a", 0, 0, 0.25], ["Rh", "4b", 0.5, 0, 0.25], ["Ge", "8j", 0.2385, 0.0735, 0]], "relaxed_in": "r²SCAN+rVV10", "starting_structure": "a calculated one from the Alexandria database"}, "ground_state": {"method": "r²SCAN+rVV10", "program": "our DFT code", "energy_above_hull_meV_per_atom": 48, "magnetic_order": "none"}, "notes_on_the_results": {"notes": ["Within 1.5 eV of the Fermi level the density of states, per eV and atom and averaged over about 0.1 eV, is highest (1.47) at the lower end of that range. Within 1.5 eV of the Fermi level it is lowest (0.22) at −0.90 eV."]}, "run_times": {"this_property": ["Our DFT code, r²SCAN+rVV10 single point with density of states, 2 runs (12 atoms, 7×7×7 k-mesh, 12×12×12 k-mesh for the density of states): 67 to 98 s each on 16 vCPUs (Intel Xeon).", "Of these, the runs added for the analysis of the shells (methods run: r²SCAN+rVV10) used 26 vCPU-minutes.", "Of these, the runs added for the analysis of the Fermi level (methods run: r²SCAN+rVV10) used 18 vCPU-minutes.", "A calculation may also rest on runs that weren't added for it."]}}